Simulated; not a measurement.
{"material": "amorphous SiO₂/largely crystalline HfO₂ with an oxide layer of 50% Ge and 50% Rb, at 3.6×10¹⁴ cations/cm²", "family": "thinner and thicker dipole layers between amorphous silica and largely crystalline hafnia", "design": {"dopant": "Rb", "codopant": "Ge", "share": 50, "cations": 4}, "added_cations_1e14_per_cm2": {"Ge": 1.81, "Rb": 1.81}, "method": "Learned potentials made this structure. NEP89 quenched the two films, and PET-MAD relaxed them, and then, with every mass set to 25 u, melted the middle of the stack at 5000 K, held it at 3200 K for 4.5 ps, cooled it to 1400 K in 9 ps and then to 100 K, and relaxed it. r²SCAN at 500 eV (PAW, Γ point, dipole correction) then relaxed it for up to 12 steps, towards 0.12 eV/Å. Atoms tagged 0 stayed where the potentials put them, and those tagged 2 moved as one body. The undoped stacks' and crystalline oxides' values were calculated beforehand in the DFT code, with the same PAW files. A threshold shift is the vacuum step of a blank, which is the same stack with a layer of HfO₂, less this stack's. The blank's layer has as many cations as this one. What HSE06 adds to the blank is taken from a blank with eight. No cell was tested for whether bonds still join the silica to the hafnia.", "check_against_measurements": "At this dose the method failed its check. With La, Al and Y, mean shifts from the blank were 0.165 V off, where predicting no shift gives 0.166, though the three came out in the measured order. From the stack with no layer, which wasn't the check's zero, they were 0.05 V off. The measured values were interpolated or scaled from other doses, and the other elements and quantities are unchecked at this one. No measured shift was compared for Ge. No measured shift was compared for Rb.", "limits": "There is no silicon channel, gate metal or fixed charge, and the layer was put at the interface by hand. The potentials have no explicit long-range electrostatics. PET-MAD's energies favour large dipoles more than r²SCAN's do, so it probably exaggerates differences between layers. The slab's free faces can set its gap. The melt's height is fixed by an assumed volume for each oxide, which the added thickness mostly repeats.", "note": "This is one small glass. Its step scatters from glass to glass by 0.6 to 1.2 V, depending on the layer, so only the mean of many is a prediction. A state's shares are as the DFT code divides it among the atoms, and another division would give other shares.", "zero_of_the_shifts": "The blank only adds HfO₂ to HfO₂, which should shift nothing, yet its vacuum step lies 0.21 ± 0.05 V from that of the stack with no layer, for an unknown cause. So the zero of these shifts is unsure by about that much, and those from the blank were mostly more negative than the measured ones.", "threshold_shift_of_all_cells_V": {"mean": -0.811, "standard_error": 0.086, "cells": 125, "mean_from_the_stack_with_no_layer": -0.596}, "r2SCAN": {"vacuum_step_hafnia_less_silica_eV": -0.254, "slab_gap_eV": 3.87, "highest_filled_state_shares": {"Si": 0.0, "O": 0.96, "Hf": 0.04, "Ge": 0.0, "Rb": 0.0}, "lowest_empty_state_shares": {"Si": 0.06, "O": 0.55, "Hf": 0.31, "Ge": 0.07, "Rb": 0.01}, "threshold_shift_V": -1.961, "largest_force_left_eV_per_angstrom": 0.102, "dopants": {"Ge": {"effective_coordination_number": 3.99, "oxygen_bond_angstrom": 1.775, "share_of_its_oxygens_on_Si": 0.38, "share_of_its_oxygens_on_Hf": 0.62}, "Rb": {"effective_coordination_number": 8.62, "oxygen_bond_angstrom": 2.977, "share_of_its_oxygens_on_Si": 0.76, "share_of_its_oxygens_on_Hf": 0.24}}, "Si_O_Si_bridges": 42, "oxygens_on_one_Si": 12, "O_O_bonds": 0}, "structure_from_the_learned_potentials": {"cell_angstrom": [10.5, 10.5, 28.0], "elements": "Si O Si Si Si O O Si O O Si O O O O O Si O Si O O O O Si O Si Si O O O O Si O O O Si Si Si O O O Si Si Si Si O Si O O O O O O Si O O Si O O O O O O O O O Si O O Si O O Hf Hf O O O O Hf O Hf O O O O O O O Hf O O O O Hf Hf O O O Hf Hf O O Hf Hf O O O Hf O O O O O O O Hf Hf O Hf O O O O O O O O Hf O Hf O Hf Hf O O Hf O Hf O Hf O Hf Hf O Ge O O Rb O O O Rb Ge", "tags": "000101000001100001110101011000110100001110110110101011000011010011101011212221211122111211212222122122212211221122212211112211121211211221221111111111111", "positions_angstrom": [[4.517, 4.554, 6.251], [3.075, 4.313, 6.944], [4.161, 9.939, 6.268], [9.91, 8.144, 12.431], [8.043, 7.101, 6.334], [4.16, 0.551, 10.313], [4.951, 3.144, 5.594], [3.866, 0.668, 8.749], [1.1, 3.578, 8.611], [8.564, 9.489, 8.699], [5.426, 1.963, 6.611], [6.836, 9.914, 11.019], [0.981, 3.654, 15.367], [9.339, 2.092, 8.339], [1.422, 2.11, 6.504], [8.844, 5.83, 5.737], [1.598, 0.598, 7.084], [7.082, 6.895, 13.044], [3.829, 1.07, 11.817], [9.166, 8.91, 11.209], [9.036, 8.365, 6.396], [4.759, 7.276, 11.616], [6.899, 2.22, 7.177], [1.963, 6.534, 16.85], [2.257, 0.732, 8.563], [4.469, 5.874, 10.884], [8.334, 9.93, 10.304], [7.51, 6.721, 7.831], [4.508, 1.939, 7.965], [8.569, 0.456, 6.442], [2.756, 0.206, 12.692], [1.117, 10.477, 12.743], [5.689, 4.797, 7.358], [2.385, 4.388, 13.258], [2.621, 10.382, 6.049], [6.006, 6.187, 8.13], [9.541, 4.578, 6.452], [8.461, 1.982, 6.958], [5.626, 9.083, 13.251], [5.147, 5.896, 9.469], [8.712, 0.983, 10.647], [9.264, 9.726, 7.232], [3.29, 4.149, 11.977], [5.52, 7.489, 13.026], [1.624, 3.633, 7.058], [0.6, 0.995, 11.571], [9.752, 1.91, 11.513], [5.227, 0.574, 5.796], [9.723, 6.562, 12.057], [0.638, 4.596, 6.193], [3.288, 2.578, 11.63], [5.017, 7.252, 7.409], [9.316, 2.254, 13.028], [6.429, 10.319, 12.575], [9.304, 4.631, 8.086], [4.519, 5.859, 5.26], [5.155, 7.275, 5.783], [0.322, 10.137, 7.277], [9.268, 8.288, 13.919], [7.522, 5.785, 10.199], [6.736, 7.377, 5.399], [1.783, 8.116, 16.839], [4.384, 8.617, 5.361], [4.37, 9.854, 7.907], [0.876, 8.879, 12.447], [9.868, 3.274, 10.579], [2.231, 4.531, 14.856], [8.979, 3.137, 5.936], [3.492, 6.084, 17.333], [10.008, 3.449, 8.971], [2.924, 5.273, 10.817], [1.902, 6.074, 15.276], [3.758, 2.905, 21.22], [4.012, 3.815, 17.562], [9.002, 1.494, 20.735], [3.76, 1.533, 22.694], [2.011, 4.023, 20.918], [0.77, 5.727, 17.663], [0.26, 2.909, 21.215], [7.369, 2.7, 18.925], [5.405, 0.98, 18.598], [4.643, 6.873, 14.219], [5.507, 1.495, 20.734], [3.756, 6.793, 22.665], [8.781, 4.873, 17.648], [0.048, 8.057, 18.997], [7.378, 0.087, 18.869], [2.013, 9.28, 20.906], [7.327, 9.14, 17.393], [7.526, 7.8, 18.895], [7.259, 4.354, 22.738], [9.252, 5.255, 14.654], [3.755, 4.351, 22.74], [0.262, 8.163, 21.186], [5.507, 5.501, 22.304], [9.007, 4.02, 20.923], [0.155, 0.134, 18.936], [3.765, 9.589, 22.724], [9.012, 0.239, 22.312], [9.018, 1.285, 18.663], [5.507, 4.021, 20.928], [0.261, 4.353, 22.733], [7.262, 8.16, 21.19], [5.187, 6.126, 15.969], [0.258, 6.793, 22.658], [5.504, 6.748, 20.712], [2.112, 3.07, 17.544], [9.187, 6.668, 18.594], [5.516, 9.278, 20.909], [2.011, 6.753, 20.708], [0.314, 0.316, 14.116], [6.818, 5.093, 15.23], [7.256, 1.535, 22.696], [0.263, 9.591, 22.724], [0.261, 1.534, 22.685], [9.024, 1.059, 14.702], [3.763, 8.161, 21.188], [7.256, 6.793, 22.667], [7.251, 3.566, 17.101], [5.678, 10.079, 17.099], [6.595, 7.601, 16.062], [7.746, 4.324, 12.454], [9.003, 6.75, 20.709], [7.265, 9.59, 22.729], [5.297, 1.018, 12.533], [5.778, 4.923, 17.57], [1.477, 0.332, 16.879], [2.01, 5.501, 22.297], [3.927, 2.647, 19.16], [7.256, 2.907, 21.221], [0.111, 2.743, 19.047], [8.331, 6.968, 15.047], [9.008, 5.501, 22.299], [3.74, 4.247, 15.514], [7.662, 2.693, 15.05], [5.514, 0.239, 22.313], [2.015, 1.497, 20.733], [0.197, 3.78, 17.226], [9.011, 9.278, 20.907], [2.014, 0.239, 22.31], [3.622, 0.145, 18.725], [1.991, 1.265, 18.589], [0.275, 9.334, 17.352], [9.208, 2.351, 16.86], [8.089, 5.93, 11.736], [9.175, 7.692, 16.748], [8.938, 10.288, 16.605], [6.54, 3.083, 10.13], [7.636, 0.179, 13.599], [5.437, 2.407, 17.072], [4.882, 4.649, 11.955], [3.576, 9.836, 15.417], [7.987, 4.142, 14.143]]}, "structure_after_r2SCAN": {"cell_angstrom": [10.5, 10.5, 28.0], "elements": "Si O Si Si Si O O Si O O Si O O O O O Si O Si O O O O Si O Si Si O O O O Si O O O Si Si Si O O O Si Si Si Si O Si O O O O O O Si O O Si O O O O O O O O O Si O O Si O O Hf Hf O O O O Hf O Hf O O O O O O O Hf O O O O Hf Hf O O O Hf Hf O O Hf Hf O O O Hf O O O O O O O Hf Hf O Hf O O O O O O O O Hf O Hf O Hf Hf O O Hf O Hf O Hf O Hf Hf O Ge O O Rb O O O Rb Ge", "tags": "000101000001100001110101011000110100001110110110101011000011010011101011212221211122111211212222122122212211221122212211112211121211211221221111111111111", "positions_angstrom": [[4.517, 4.554, 6.251], [3.075, 4.313, 6.944], [4.161, 9.939, 6.268], [10.171, 8.105, 12.334], [8.043, 7.101, 6.334], [4.276, 0.398, 10.266], [4.951, 3.144, 5.594], [3.866, 0.668, 8.749], [1.1, 3.578, 8.611], [8.564, 9.489, 8.699], [5.426, 1.963, 6.611], [7.016, 9.821, 11.049], [1.301, 3.259, 15.252], [9.339, 2.092, 8.339], [1.422, 2.11, 6.504], [8.844, 5.83, 5.737], [1.598, 0.598, 7.084], [7.36, 6.87, 12.948], [4.079, 1.03, 11.743], [9.404, 8.909, 11.147], [9.036, 8.365, 6.396], [4.958, 7.309, 11.648], [6.899, 2.22, 7.177], [2.402, 6.171, 16.681], [2.257, 0.732, 8.563], [4.613, 5.916, 10.94], [8.477, 9.904, 10.318], [7.51, 6.721, 7.831], [4.508, 1.939, 7.965], [8.569, 0.456, 6.442], [2.963, 0.276, 12.653], [1.342, 10.482, 12.66], [5.689, 4.797, 7.358], [2.553, 4.016, 13.119], [2.621, 10.382, 6.049], [6.006, 6.187, 8.13], [9.541, 4.578, 6.452], [8.461, 1.982, 6.958], [5.898, 9.034, 13.308], [5.279, 5.916, 9.518], [8.843, 0.961, 10.703], [9.264, 9.726, 7.232], [3.516, 4.066, 11.875], [5.804, 7.447, 13.029], [1.624, 3.633, 7.058], [0.766, 1.034, 11.544], [9.902, 1.917, 11.509], [5.227, 0.574, 5.796], [9.966, 6.535, 11.911], [0.638, 4.596, 6.193], [3.682, 2.551, 11.349], [5.017, 7.252, 7.409], [9.549, 2.332, 13.052], [6.671, 10.271, 12.602], [9.304, 4.631, 8.086], [4.519, 5.859, 5.26], [5.155, 7.275, 5.783], [0.322, 10.137, 7.277], [9.593, 8.168, 13.852], [7.736, 5.757, 10.112], [6.736, 7.377, 5.399], [2.239, 7.756, 16.663], [4.384, 8.617, 5.361], [4.37, 9.854, 7.907], [1.124, 8.89, 12.321], [9.94, 3.27, 10.574], [2.546, 4.133, 14.725], [8.979, 3.137, 5.936], [3.921, 5.688, 17.134], [10.008, 3.449, 8.971], [3.086, 5.283, 10.84], [2.267, 5.686, 15.127], [4.24, 2.528, 21.051], [4.43, 3.469, 17.34], [9.483, 1.117, 20.566], [4.242, 1.155, 22.526], [2.493, 3.646, 20.749], [1.216, 5.378, 17.52], [0.741, 2.531, 21.047], [7.822, 2.328, 18.752], [5.87, 0.675, 18.437], [4.968, 6.759, 14.209], [5.989, 1.117, 20.565], [4.238, 6.415, 22.497], [9.229, 4.531, 17.512], [0.532, 7.693, 18.829], [7.831, -0.276, 18.769], [2.495, 8.902, 20.737], [7.778, 8.818, 17.286], [7.99, 7.437, 18.75], [7.741, 3.976, 22.57], [9.716, 5.016, 14.418], [4.237, 3.973, 22.572], [0.744, 7.785, 21.018], [5.989, 5.124, 22.135], [9.489, 3.642, 20.755], [0.614, -0.235, 18.783], [4.246, 9.211, 22.556], [9.494, -0.139, 22.143], [9.468, 0.911, 18.526], [5.988, 3.643, 20.76], [0.743, 3.976, 22.564], [7.743, 7.782, 21.022], [5.699, 5.853, 15.817], [0.74, 6.415, 22.489], [5.986, 6.37, 20.543], [2.537, 2.717, 17.401], [9.654, 6.325, 18.447], [5.998, 8.9, 20.74], [2.493, 6.375, 20.539], [0.566, 0.276, 14.046], [7.294, 4.927, 15.014], [7.738, 1.157, 22.527], [0.745, 9.213, 22.556], [0.743, 1.156, 22.517], [9.33, 0.85, 14.811], [4.245, 7.783, 21.019], [7.738, 6.416, 22.498], [7.662, 3.28, 16.963], [6.176, 9.803, 16.925], [7.04, 7.328, 15.956], [7.966, 4.279, 12.333], [9.485, 6.372, 20.54], [7.747, 9.212, 22.561], [5.53, 0.962, 12.479], [6.202, 4.604, 17.392], [1.902, -0.017, 16.718], [2.492, 5.124, 22.128], [4.396, 2.31, 18.972], [7.738, 2.529, 21.053], [0.549, 2.368, 18.887], [8.747, 6.681, 14.898], [9.49, 5.123, 22.13], [4.053, 3.788, 15.307], [8.015, 2.522, 14.985], [5.996, -0.139, 22.144], [2.496, 1.119, 20.564], [0.62, 3.44, 17.123], [9.493, 8.9, 20.738], [2.496, -0.139, 22.142], [4.095, -0.189, 18.521], [2.45, 0.909, 18.428], [0.734, 8.966, 17.203], [9.64, 1.987, 16.688], [8.316, 5.886, 11.644], [9.623, 7.372, 16.598], [9.361, 9.977, 16.491], [6.635, 3.111, 10.106], [7.919, 0.139, 13.554], [5.887, 2.091, 16.892], [5.06, 4.676, 11.966], [3.996, 9.606, 15.332], [8.545, 3.81, 13.894]]}, "run_times": ["melt and quench of 2 cells with the learned potential PET-MAD, 64 runs (153 atoms): 1,929 to 5,661 s each on 4 vCPUs (AMD EPYC, Intel Xeon).", "r²SCAN relaxation, 128 runs (153 atoms): 96 to 841 s each on 16 vCPUs (AMD EPYC, Intel Xeon).", "HSE06 single point, 4 runs (153 atoms): 446 to 728 s each on 16 vCPUs (AMD EPYC, Intel Xeon)."]}